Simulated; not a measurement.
{"formula": "Ac2MnO2Se2", "space_group": "P-4m2", "property": "band gap", "method": {"name": "HSE06, without phonons or spin–orbit coupling, but for the values that name the coupling", "program": "dft", "known_error": "In our tests on eight chalcogenides of divalent manganese, HSE06 missed the measured gap by 0.3 eV on average, and was about 1 eV too narrow in the one oxide."}, "notes": ["Whether the gap is direct is judged in the zone of the magnetic cell, which is twice as large as the crystal's primitive cell and folds its bands.", "Excitations within a partly filled d shell can absorb light far below this gap.", "That is with the moments along c, and is only an estimate, since a magnet's band edges may be other states in the two methods.", "The remaining notes are on the crystal's structure and ground state.", "r²SCAN can choose the wrong magnetic order, or give one to a crystal that really has none."], "caution": "The crystal's structure or ground state is in some doubt; see the notes after the results.", "structure": {"cell": {"a": 4.169, "c": 9.233}, "sites": [["Mn", "1a", 0, 0, 0], ["Ac", "2g", 0, 0.5, 0.3588], ["O", "1c", 0.5, 0.5, 0.5], ["O", "1d", 0, 0, 0.5], ["Se", "2g", 0, 0.5, 0.8388]], "relaxed_in": "r²SCAN", "starting_structure": "a guess, made by putting other elements into another crystal's structure, and relaxing or resizing it with learned potentials"}, "values": {"band_gap_eV": 3.17, "gap_type": "direct", "least_direct_gap_eV": 3.17, "band_gap_with_spin_orbit_eV": 3.07}, "ground_state": {"method": "r²SCAN", "program": "dft", "energy_above_hull_meV_per_atom": 0, "band_gap_eV": 2.42, "band_gap_with_spin_orbit_eV": 2.32, "magnetic_order": "antiferromagnetic"}, "notes_on_the_results": {"notes": ["The gap with spin–orbit coupling is HSE06's, less the 0.10 eV that the coupling takes from the gap in r²SCAN on this structure.", "The remaining notes are on the crystal's structure and ground state.", "Learned potentials relaxed some other structures of this formula and put them higher, and DFT didn't calculate them, so one may still be lower."]}, "run_times": {"this_property": ["HSE06 single point with band energies (14 atoms, 16 k-points, bands at 3 k-points, spin-polarised): 54 s on 32 vCPUs (Intel Xeon)."]}}